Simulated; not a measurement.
{"formula": "Li2NbVS4", "space_group": "P-6m2", "property": "band gap", "method": {"name": "HSE06, without phonons or spin–orbit coupling", "program": "dft", "known_error": "In our tests on 44 magnetic insulators of 3d metals, HSE06 missed the measured gap, mostly an edge of absorption, by 0.7 eV on average, and was usually too wide."}, "notes": ["Whether the gap is direct is judged in the zone of the magnetic cell, which is 4 times as large as the crystal's primitive cell and folds its bands.", "HSE06 can open a false gap in a magnetic chalcogenide, pnictide or intermetallic compound of V, Cr, Fe, Co or Ni that is really a metal, or make a real gap far too wide: in one of our tests three times the measured one.", "The remaining notes are on the crystal's structure and ground state.", "A non-collinear magnetic order, of which none was calculated, may be lower.", "r²SCAN can choose the wrong magnetic order, or give one to a crystal that really has none."], "caution": "The crystal's structure or ground state is in some doubt; see the notes after the results.", "structure": {"cell": {"a": 3.344, "c": 12.762}, "sites": [["Li", "2g", 0, 0, 0.2534], ["Nb", "1a", 0, 0, 0], ["V", "1b", 0, 0, 0.5], ["S", "2h", "1/3", "2/3", 0.1238], ["S", "2i", "2/3", "1/3", 0.3854]], "relaxed_in": "r²SCAN", "starting_structure": "a calculated one from the Open Quantum Materials Database"}, "values": {"band_gap_eV": 0.5, "gap_type": "indirect", "least_direct_gap_eV": 0.62}, "ground_state": {"method": "r²SCAN", "program": "dft", "energy_above_hull_meV_per_atom": 18, "band_gap_eV": 0.11, "magnetic_order": "antiferromagnetic"}, "notes_on_the_results": {"notes": ["The remaining notes are on the crystal's structure and ground state.", "In its magnetic order, a distortion shifts atoms by up to 0.01 Å, which is averaged out in the structure that is given.", "Calculated moments can open a gap as narrow as this crystal's in one that is really a metal, as r²SCAN's do in TaSe₂, though a real gap may also be wider."]}, "run_times": {"this_property": ["HSE06 single point with band energies, 3 runs (32 atoms, 18 k-points, spin-polarised): from 3.0 min (bands at 11 k-points) to 4.3 min (bands at 8 k-points) on 16 vCPUs, summing to 10 min.", "PBEsol+U single point, 4 runs (32 atoms, 8 k-points, spin-polarised): 17 to 36 s each on 4 vCPUs (Intel Xeon), summing to 1.9 min.", "PBEsol+U search for the lowest filling of the orbitals (32 atoms, 8 k-points, spin-polarised, light settings): 3.2 min on 4 vCPUs (Intel Xeon).", "Together these used 3.1 vCPU-hours."]}}